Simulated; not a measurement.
{"formula": "C8H10CuNS", "space_group": "R3", "property": "band gap under pressure", "method": {"name": "r²SCAN+rVV10, from cells of slightly less and more volume with the shape and atoms relaxed, at 0 K", "program": "dft", "known_error": "In our tests of r²SCAN on nine mostly stiff crystals without moments, the gap's dE/d ln V was on average 1.0 eV from the measured one and its dE/dP 7 meV per GPa, though a soft crystal's error per GPa can be many times that."}, "notes": ["Its molecules, chains or layers are only weakly bound to one another, so the modulus, and any slope per GPa, is rough.", "The remaining notes are on the crystal's structure and ground state.", "r²SCAN+rVV10 puts Cu's and Ag's filled d levels too high, so such a compound's gap is typically 0.6 to 1.1 eV too narrow, and can close."], "caution": "Some of these results are doubtful; see the notes after them.", "structure": {"cell": {"a": 18.023, "c": 6.561}, "sites": [["N", "9b", 0.0087, 0.158, -0.0009], ["H", "9b", -0.005, 0.0695, 0.7726], ["H", "9b", 0.017, 0.7533, 0.6503], ["H", "9b", 0.0366, 0.1751, 0.6788], ["H", "9b", 0.0421, 0.266, 0.1823], ["H", "9b", 0.0589, 0.5498, 0.0468], ["H", "9b", 0.0441, 0.4356, 0.5826], ["H", "9b", 0.0469, 0.8973, 0.8285], ["H", "9b", 0.0669, 0.5295, 0.719], ["H", "9b", 0.0667, 0.6928, 0.922], ["H", "9b", 0.1276, 0.3947, 0.3821], ["Cu", "9b", 0.0284, 0.0934, 0.2496], ["C", "9b", 0.0106, 0.5277, 0.165], ["C", "9b", 0.0166, 0.5842, 0.3171], ["C", "9b", 0.0372, 0.1369, 0.808], ["C", "9b", 0.0627, 0.2506, 0.0398], ["C", "9b", 0.1103, 0.7322, 0.8029], ["C", "9b", 0.1665, 0.3897, 0.5016], ["C", "9b", 0.1982, 0.4506, 0.657], ["C", "9b", 0.1951, 0.7499, 0.8094], ["S", "9b", 0.1487, 0.1046, 0.3504]], "relaxed_in": "r²SCAN+rVV10", "starting_structure": "a measured one from the Crystallography Open Database"}, "values": {"gap_slope_with_pressure_meV_per_GPa": -85.2, "gap_slope_with_log_volume_eV": 1.02, "least_direct_gap_slope_with_log_volume_eV": 0.63, "hydrostatic_bulk_modulus_GPa": 12.0}, "ground_state": {"method": "r²SCAN+rVV10", "program": "dft", "energy_above_hull_meV_per_atom": 170, "band_gap_eV": 2.29, "magnetic_order": "none"}, "notes_on_the_results": {"notes": ["With 2% less and more volume (steps of 0.02 in ln V), and the shape and atoms relaxed, the pressure changes by +0.26 and −0.22 GPa, which is a bulk modulus of 12.0 GPa. Each 1% of volume changes a by 0.30% and c by 0.41%.", "The r²SCAN+rVV10 gap changes by −21 meV when squeezed and by +20 meV when stretched, so dE/d ln V is 1.02 eV and dE/dP is −85.2 meV per GPa.", "The least direct gap changes by −13 meV when squeezed and by +12 meV when stretched, so its dE/d ln V is 0.63 eV and its dE/dP is −52.9 meV per GPa.", "A slope of under 1 eV in the volume is within the method's error, so even its sign is unsure.", "The remaining notes are on the crystal's structure and ground state.", "Its volume ends 6% smaller than in the measured structure from which it began. The calculation leaves out thermal and zero-point expansion."]}, "run_times": {"this_property": ["r²SCAN+rVV10 relaxation in a fixed cell, 7 runs (63 atoms, 56 k-points): from 29 s (2 steps) to 96 s (7 steps) on 16 vCPUs (Intel Xeon), summing to 7.4 min.", "r²SCAN+rVV10 single point with band energies, 3 runs (63 atoms, 16 k-points, bands at 35 k-points): 25 to 34 s each on 16 vCPUs (Intel Xeon), summing to 92 s.", "Together these used 2.4 vCPU-hours."]}}